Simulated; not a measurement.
{"formula": "Sc2Si2O7", "space_group": "Fd-3m", "property": "band gap's change with temperature", "method": {"name": "the non-adiabatic theory of Allen, Heine and Cardona, with r²SCAN's electrons and harmonic phonons from displaced atoms in a supercell", "program": "VASP 6.6.1, with our DFT code for the Born charges and the electronic permittivity; UPET 0.3.1 for the learned potentials; phonopy 4.13.0 to test the phonons; and our own scripts for the force constants, the longest polar waves and Fröhlich's estimate", "known_error": "In our tests on tetrahedral group IV, III–V and II–VI semiconductors, 12 slopes near 300 K were typically 12% off measurement, mostly too gentle, and 15 zero-point shifts 40% off (most against the values in Miglio et al., arXiv:2011.12765), mostly too large in size, but other crystals may err far more: in LiH the method missed nearly all of the gap's measured fall from 0 to 300 K."}, "notes": ["Each shift, and each change of the cell, is from the static crystal, whose atoms are at rest. A band edge's shift is positive upward in energy. The edges' wave vectors are the ground state's, and a real or warm crystal may order its valleys otherwise. Excitons, spin–orbit coupling and the phonons' anharmonicity are left out.", "The phonons were calculated in one supercell, of 88 atoms and with one wave vector for its electrons, and interpolated to a mesh of 12×12×12, with a correction for longer polar waves.", "A broadening of the levels by 20 meV leaves the polar phonons' part of the slope unsure by about 20%, and usually too steep.", "Fröhlich's binding, αħω, is what the field of the polar phonons alone would give a carrier at its band edge, and is only for comparison. Its mass is the square of the mean of √m over directions and over the edge's bands, a polar phonon's energy from the edge.", "A band edge's k is in the reciprocal vectors of the cell that is given.", "The remaining notes are on the crystal's structure and ground state.", "The measured crystal that matches it was made under high pressure, and may be only metastable at normal pressure.", "A real form can lie above another if it is made at high pressure or temperature. DFT can also misrank two forms, as r²SCAN puts rutile above anatase, and hcp Co above bcc.", "The gap in r²SCAN is typically 20 to 30% too narrow, by our tests."], "caution": "Some of these results are doubtful; see the notes after them.", "structure": {"origin_choice": 2, "cell": {"a": 9.286}, "sites": [["Sc", "16c", 0, 0, 0], ["Si", "16d", 0.5, 0.5, 0.5], ["O", "8a", 0.125, 0.125, 0.125], ["O", "48f", 0.4261, 0.125, 0.125]], "relaxed_in": "r²SCAN", "starting_structure": "a measured one from the Crystallography Open Database"}, "values": {"slope_at_300_K_meV_per_K": null, "zero_point_shift_meV": null, "shift_at_300_K_meV": null, "change_from_0_to_300_K_meV": null, "band_gap_at_300_K_in_r²SCAN_eV": null, "by_vibrations_at_a_fixed_lattice": {"slope_at_300_K_meV_per_K": -0.75, "zero_point_shift_meV": -780, "shift_at_300_K_meV": -874}, "valence_edge_at_a_fixed_lattice": {"at": "a point near k = (0.67, 0.67, 0)", "slope_at_300_K_meV_per_K": 0.18, "zero_point_shift_meV": 335, "shift_at_300_K_meV": 342}, "conduction_edge_at_a_fixed_lattice": {"at": "a point near k = (0.76, 0, 0)", "slope_at_300_K_meV_per_K": -0.57, "zero_point_shift_meV": -446, "shift_at_300_K_meV": -533}, "frohlich_coupling": {"hole": 4.0, "electron": 5.8}, "frohlich_binding_meV": {"hole": 330, "electron": 484}, "frohlich_mass_m_e": {"hole": 2.4, "electron": 5.2}, "mean_electronic_permittivity": 4.1, "mean_static_permittivity": 20.5, "mean_polar_phonon_meV": 83, "mean_phonon_meV": 60, "rms_displacement_along_one_axis_pm": {"O": {"0 K": 4.8, "300 K": 5.9}, "Si": {"0 K": 3.7, "300 K": 4.8}, "Sc": {"0 K": 4.7, "300 K": 9.0}}}, "ground_state": {"method": "r²SCAN", "program": "our DFT code", "energy_above_hull_meV_per_atom": 68, "band_gap_eV": 4.32, "magnetic_order": "none"}, "notes_on_the_results": {"notes": ["The thermal expansion is left out, since in the learned potential PET-OMAD, which relaxes the structure in place of DFT, some modes change so steeply with strain that the approximation fails by 300 K, as it does near a soft mode or in a very anharmonic crystal.", "Taken at face value it gives a mean linear coefficient of 10.0 × 10⁻⁶/K.", "Without the expansion there are no totals, and the values at a fixed lattice aren't those of a real crystal.", "Halving that mesh moves the shifts at 0 and 300 K by 8 and 7 meV, and the slope by 0.03 meV/K.", "An electron couples so strongly that it may well trap itself, which this theory leaves out.", "In VASP's runs for the vibrations, the gap between the wave vectors of the ground state's edges is 4.34 eV before any shift.", "The remaining notes are on the crystal's structure and ground state.", "The crystal lies 68 meV per atom above another structure of this formula, a measured one (COD 1528085) in space group C2/m."]}, "run_times": {"this_property": ["Our DFT code, r²SCAN single point (22 atoms, 4×4×4 k-mesh): 9 s on 4 vCPUs (AMD EPYC).", "Our DFT code, r²SCAN DFPT permittivity and Born charges with their ground state (22 atoms, 4×4×4 k-mesh, further k-points of its own for the field's response): 9 s on 16 vCPUs (AMD EPYC).", "The learned potential PET-OMAD, relaxation, and quasi-harmonic phonons in supercells (22-atom unit cell): 2.6 min on 4 vCPUs (AMD EPYC).", "Our DFT code, r²SCAN single point with band energies, 5 runs (22 atoms, 4×4×4 k-mesh): from 7 s (bands at 1 k-point) to 9 s (bands at 2 k-points) on 4 vCPUs (AMD EPYC), summing to 39 s."]}}